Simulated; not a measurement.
{"formula": "AgRhO3", "space_group": "Pmma", "property": "altermagnetism and spin splitting", "method": {"name": "r²SCAN", "program": "dft", "known_error": "Its classing of a given order agreed with a second analysis for all 137 antiferromagnets in our tests, so it is as sure as the calculated order and structure."}, "notes": ["These values belong to the calculated collinear order, which may well not be the real one, and another order would have others.", "In the calculated order, spins are parallel out to 4.72 Å, and opposed in all of the Rh–Rh pairs at 5.29 Å and in 2/3 at 6.10 Å. The real crystal's pattern can be another.", "The remaining notes are on the crystal's structure and ground state.", "Without a U, r²SCAN can turn an insulating oxide or halide with moments into a metal.", "r²SCAN can give a metal moments that are too large, or that the real one lacks, and can choose the wrong order."], "caution": "The crystal's structure or ground state is in some doubt; see the notes after the results.", "structure": {"cell": {"a": 7.216, "b": 3.046, "c": 5.292}, "sites": [["Ag", "2e", 0.25, 0, 0.4859], ["Rh", "2b", 0, 0.5, 0], ["O", "2f", 0.25, 0.5, 0.1251], ["O", "4i", 0.0302, 0, 0.7577]], "relaxed_in": "r²SCAN", "starting_structure": "a calculated one from the Alexandria database"}, "values": {"is_altermagnet": false, "largest_spin_moment_within_a_sphere_μB": 0.29}, "ground_state": {"method": "r²SCAN", "program": "dft", "energy_above_hull_meV_per_atom": 64, "magnetic_order": "antiferromagnetic", "kind_of_order_is_decided_in_this_method": false}, "notes_on_the_results": {"notes": ["It isn't an altermagnet, since a translation takes one spin's atoms to the other's, which makes the two spins' bands the same at every k-point. None of the orders that were searched is one.", "The remaining notes are on the crystal's structure and ground state.", "The magnetic order is undecided, since the lowest states are too close to rank with confidence."]}}